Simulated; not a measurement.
{"formula": "Cd4ZnTe5", "space_group": "R3m", "property": "self-trapping of a carrier as a small polaron", "of": {"carrier": "electron"}, "method": {"name": "r²SCAN+rVV10 supercell at one k-point, searched from several distortions in PBEsol, with the carrier's self-interaction avoided by taking its energy from an orbital of the distorted, neutral cell and its forces from a run with a twentieth of it", "program": "VASP 6.6.1, with our DFT code for the permittivities", "known_error": "In 34 cases in oxides and halides, of which only three were free holes, it agreed with measurement on whether a carrier traps itself."}, "notes": ["A starting distortion around a single atom was calculated for Cd and Zn, and for no other element. A lower state may have been missed, since the starting structures covered three of the four sites of Cd.", "Only a few of the crystal's bonds and sites were distorted, so a trap elsewhere isn't ruled out.", "The values leave out spin–orbit coupling.", "The remaining notes are on the crystal's structure and ground state.", "Without spin–orbit coupling, a narrow gap in r²SCAN+rVV10 of a compound of Sb, Te, Hg or Tl can be too wide as well as too narrow.", "With spin–orbit coupling a gap in r²SCAN+rVV10 is usually too narrow, so it needn't be nearer the real one than the gap without."], "values": {"trapping_energy_eV": 0.0}, "structure": {"cell": {"a": 4.543, "c": 55.94}, "sites": [["Cd", "3a", 0, 0, 0], ["Cd", "3a", 0, 0, 0.1969], ["Cd", "3a", 0, 0, 0.4015], ["Cd", "3a", 0, 0, 0.5985], ["Zn", "3a", 0, 0, 0.7997], ["Te", "3a", 0, 0, 0.1465], ["Te", "3a", 0, 0, 0.3512], ["Te", "3a", 0, 0, 0.5482], ["Te", "3a", 0, 0, 0.7526], ["Te", "3a", 0, 0, 0.9497]], "relaxed_in": "r²SCAN+rVV10", "starting_structure": "a calculated one from the Alexandria database"}, "ground_state": {"method": "r²SCAN+rVV10", "program": "our DFT code", "energy_above_hull_meV_per_atom": 14, "magnetic_order": "none"}, "notes_on_the_results": {"notes": ["The supercell has 70 atoms, and its images lie 12.0 Å apart. In that cell, at one mean-value k-point, away from Γ, VASP relaxed four starting distortions with PBEsol, in which none bound the electron, and then the likeliest of them with r²SCAN+rVV10. In r²SCAN+rVV10, at that k-point, the undistorted cell's lowest empty orbital is 48% on Te, 42% on Zn and 10% on Cd, counting only what lies within spheres about the atoms, which would miss much of it if it is s-like.", "No self-trapped electron was found. From the likeliest starting structure it spread too far to count as localised in both functionals, even when the forces that it exerts on the atoms were artificially increased. So the trapping energy is given as 0. A large polaron, wider than the cell, isn't ruled out."]}, "run_times": {"this_property": ["Our DFT code, r²SCAN single point, 2 runs (10 atoms): 5 s (25 k-points) and 25 s (128 k-points) on 4 vCPUs.", "Our DFT code, r²SCAN single point with band energies (10 atoms, 25 k-points, bands at 35 k-points): 5 s on 16 vCPUs (AMD EPYC).", "Our DFT code, r²SCAN single point with band energies (10 atoms, 25 k-points, bands at 7 k-points): 12 s on 4 vCPUs (Intel Xeon 6975P-C).", "Our DFT code, r²SCAN DFPT Γ-point phonons, permittivity and Born charges with their ground state (10 atoms, 100 k-points, 200-point k-mesh for the density and further k-points of its own for the field's response): 9 s on one H100 GPU.", "pydefect, finite-size charge corrections: 4 s on 4 vCPUs (AMD EPYC)."]}}